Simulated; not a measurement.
{"formula": "KNO3", "space_group": "Pnma", "property": "spin–orbit splittings at the band edges", "method": {"name": "r²SCAN with spin–orbit coupling", "program": "dft", "known_error": "In our tests on 11 semiconductors with no atom heavier than tellurium, r²SCAN's split-off energies were typically 5% under the measured ones (in Carrier and Wei, arXiv:cond-mat/0403409), while its gaps are usually too narrow, and its spin splittings have had only one test against measurement (Sakano et al., arXiv:1205.3005)."}, "notes": ["The bands, and so the gap, were made self-consistent with spin–orbit coupling, with no atom moved.", "The crystal has an inversion, which with time reversal keeps every level twofold, so no band's spins are split.", "Coordinates of k are in the reciprocal axes of the conventional cell.", "The remaining notes are on the crystal's structure and ground state.", "The gap in r²SCAN is typically 20 to 30% too narrow, by our tests."], "values": {"r²SCAN_gap_without_the_coupling_eV": 3.97, "r²SCAN_gap_with_the_coupling_eV": 3.97, "valence_top_at": "near k = (0.25, 0, 0)", "conduction_bottom_at": "near k = (0, 0, 0.21)", "valence_spin_splitting_meV": 0, "valence_spin_splitting_coefficient_α_eV_Å": 0, "conduction_spin_splitting_meV": 0, "conduction_spin_splitting_coefficient_α_eV_Å": 0}, "structure": {"cell": {"a": 7.464, "b": 5.573, "c": 6.733}, "sites": [["K", "4c", 0.0149, 0.25, 0.1887], ["N", "4c", 0.153, 0.25, 0.6308], ["O", "4c", 0.0548, 0.25, 0.7807], ["O", "8d", 0.2011, 0.0554, 0.5531]], "relaxed_in": "r²SCAN", "starting_structure": "a calculated one from the Materials Project"}, "ground_state": {"method": "r²SCAN", "program": "dft", "energy_above_hull_meV_per_atom": 0, "magnetic_order": "none"}, "notes_on_the_results": {"notes": ["Without the coupling, neither edge is a threefold level that lies clear of the other bands, so no split-off energy is given."]}, "run_times": {"this_property": ["r²SCAN+SOC single point with band energies (20 atoms, 36 k-points, with a search for the band edges over many further k-points): 14 s on 16 vCPUs (AMD EPYC)."]}}